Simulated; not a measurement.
{"formula": "Ca5MgTe6", "space_group": "C2/m", "property": "point defect", "of": {"defect": "Nd on Ca's site", "site": ["Ca", "4g", 0, 0.3307, 0]}, "method": {"name": "r²SCAN+rVV10 supercell at one k-point, searched from several starting structures in PBEsol, corrected for its size, and set against HSE06's band edges, with the 4f electrons of Nd held in the core, as many as Nd³⁺ has", "program": "VASP 6.6.1, with our DFT code for the band edges and the permittivity, and pydefect 0.10.1 for the correction", "known_error": "This sort of defect wasn't checked systematically, but donors' levels deeper than 0.1 eV were 0.4 eV from measured ones on average, and anion vacancies' 0.6 eV; any level at which the 4f shell of Nd gains or loses an electron is missing, and so is any charge that needs one; formation energies were 0.5 eV off for Schottky and Frenkel pairs, nearly all in halides, and a like calculation of neutral oxygen vacancies was 0.8 eV off."}, "notes": ["Charges from +1 to −3 were calculated, in a supercell of 48 atoms whose images lie 11.8 Å apart. There, at one mean-value k-point, away from Γ, VASP relaxed 22 defect structures with PBEsol, and then, with r²SCAN+rVV10, the best at each charge that the defect held. A relaxation stops, often at its first step in the second functional, once it is predicted to gain under 4 meV more in the first or 8 meV in the second, and that gain is counted. One that runs out of steps may have up to 50 meV left. The size correction (after Kumagai and Oba) uses a static permittivity of 13.2 to 13.5 by axis. Of three sites it is on the one that is lowest at a charge of +1, by 0.00 and 0.01 eV in PBEsol. Its other charges were started only there, and on another site its levels may differ.", "The 4f electrons of Nd are held in the core, so any band edge, level or trapping that they would bring is left out.", "Only the nearest neighbours are listed, so longer bonds may be left out.", "The remaining notes are on the crystal's structure and ground state.", "The gap in r²SCAN+rVV10 is typically 20 to 30% too narrow, by our tests.", "With spin–orbit coupling a gap in r²SCAN+rVV10 is usually too narrow, so it needn't be nearer the real one than the gap without."], "caution": "Some of these results are doubtful; see the notes after them.", "values": {"host_band_gap_eV": 2.37, "stable_charges": [1, 0], "transition_levels": [{"charges": "+1/0", "above_valence_band_eV": 2.16, "below_conduction_band_eV": 0.21}], "formation_energy_with_fermi_level_at_valence_band_top_eV": {"+1": -1.54, "0": 0.62, "-1": 3.08}, "formation_energy_with_fermi_level_in_mid_gap_eV": -0.35, "growth_for_these_energies": {"favours_the_defect": "most", "chemical_potentials_from_elements_at_0_K_eV": {"Nd": -1.35, "Ca": -1.79}, "in_equilibrium_with": ["the phases into which the crystal would decompose, in its place", "elemental Mg", "solid CaTe from the Materials Project", "solid MgTe from the Materials Project", "solid Nd₅Te₆ from Alexandria"]}, "unpaired_electrons_outside_4f_shells": {"+1": 0, "0": 1}, "capture_of_a_carrier": {"charge_before": 0, "captures": "hole", "zero_phonon_line_eV": 2.16, "relaxation_energy_eV": 0.21, "mean_phonon_energy_meV": null, "huang_rhys_factor": null, "classical_barrier_to_nonradiative_capture_eV": null, "emission_peak_if_radiative_eV": 1.96, "emission_width_at_300_K_eV": 0.24}}, "structure": {"cell": {"a": 7.693, "b": 13.328, "c": 7.691, "beta": 109.49}, "sites": [["Ca", "2a", 0, 0, 0], ["Ca", "4g", 0, 0.3307, 0], ["Ca", "4h", 0, 0.166, 0.5], ["Mg", "2d", 0, 0.5, 0.5], ["Te", "4i", 0.2592, 0, 0.7438], ["Te", "8j", 0.2425, 0.3384, 0.7435]], "relaxed_in": "r²SCAN+rVV10", "starting_structure": "a calculated one from the Alexandria database"}, "ground_state": {"method": "r²SCAN+rVV10", "program": "our DFT code", "energy_above_hull_meV_per_atom": 21, "magnetic_order": "none"}, "repeats": [{"of": "the study of a defect", "report": ["Where the record gives no value, any figure that this repeat has for it isn't a value either.", "With r²SCAN+rVV10, our DFT code recomputed the charge states that are stable or nearly so, on VASP's structures, with other PAW files and elemental energies. The conditions of growth, the permittivity and HSE06's shift of the band edges weren't recomputed. Our DFT code's orbitals weren't examined, so VASP's runs decide which states count, and which of them move with a band edge. The f projector that our DFT code uses for Nd was set by agreement with VASP, so this repeat isn't wholly independent. VASP's values are in brackets. Counting from the valence-band top, it has (+1/0) at 2.17 eV (2.16 eV). The defect's formation energy in mid-gap is −0.37 eV (−0.35 eV), and its emission peaks at 1.97 eV (1.96 eV). The band is 0.24 eV wide (0.24 eV) at 300 K. The light is that of the transition that was picked from VASP's levels, and its relaxation is 0.21 eV (0.21 eV).", "VASP finds no acceptor level, and the states that our DFT code repeated give none.", "The repeat doesn't remove any doubt that the notes give."], "run_times": {"this_calculation": ["Our DFT code, r²SCAN+rVV10 single point, 5 runs (48 atoms, 1 k-point): from 40 s to 93 s (spin-polarised) on 4 vCPUs (Intel Xeon), summing to 5.0 min.", "pydefect, finite-size charge corrections, 3 runs: 2 s each on 4 vCPUs (Intel Xeon), summing to 6 s.", "Our DFT code, r²SCAN+rVV10 single point with band energies (12 atoms, 4×4×4 k-mesh, bands at 4 k-points): 23 s on 4 vCPUs (Intel Xeon).", "Our DFT code, r²SCAN+rVV10 single point with band energies (12 atoms, 4×4×4 k-mesh, bands at 26 k-points): 16 s on 16 vCPUs (Intel Xeon).", "Together these used 26 vCPU-minutes."]}}], "notes_on_the_results": {"notes": ["Aligned by the mean electrostatic potential, HSE06's valence-band top lies 0.24 eV below r²SCAN+rVV10's, and its conduction-band bottom 0.17 eV above r²SCAN+rVV10's, whose gap is 1.96 eV with the supercell's settings. These values leave out spin–orbit coupling, which narrows the ground state's gap by 0.27 eV. Unless it is said below, a deep level stays put while those edges move, so its depth changes by that edge's shift.", "No negative state was found to be stable in the gap (though the crossing (0/−1) lies only 0.08 eV inside the conduction band).", "At a charge of +1, it has 6 Te at 3.14 to 3.18 Å, where Ca had 6 Te at 3.14 to 3.21 Å. At a charge of 0, with one unpaired electron and 61% of the atoms' spin on one Nd, it has 6 Te at 3.17 to 3.23 Å, where Ca had 6 Te at 3.14 to 3.21 Å.", "These energies put the crystal 21 meV per atom above its competing phases of other formulas, which is within the functional's error, so it is taken as level with them, which narrows the chemical potentials' range or fixes them.", "At a charge of 0 the defect can capture a hole from the valence-band top, which frees 2.16 eV. The atoms then move, by 1.7 amu^½ Å in mass-weighted distance, and give 0.21 eV to phonons, so the emission peaks at 1.96 eV. Of that relaxation, 0.14 eV is the correction for the cell's size, mostly for the ions' polarisation beyond it. The motion and its forces are only those within the cell. They relax too little within the cell for the phonons' energy to be told from noise, but by a classical estimate the band is 0.24 eV wide at half its height at 300 K. As it came, that energy is 21 meV, for a Huang–Rhys factor of 9.8, which is only for information. The two states' parabolas cross 4.7 eV up, which is the classical barrier to capture without light. Any error in HSE06's gap passes into these energies. This isn't the light of a transition within Nd's own d or f shells, which wasn't calculated. With so little relaxation the barrier can't be told from noise either. In our tests in GaN, this method's emission peaks were 0.15 to 0.9 eV too low.", "These numbers aren't settled, and are only for information. With the Fermi level at the valence-band top, the formation energy came out at 6.03 eV at a charge of −2.", "With the Fermi level at the valence-band top, the formation energy is 9.45 eV at a charge of −3. By these runs that charge is never stable, and in a larger cell the defect may not keep it.", "With the Fermi level less than 1.54 eV above the valence-band top its energy is below zero, so it would form until it had pushed the Fermi level back."]}, "run_times": {"this_property": ["Our DFT code, r²SCAN single point, 2 runs (12 atoms): 12 s (3×3×3 k-mesh) and 20 s (5×5×5 k-mesh) on 4 vCPUs (AMD EPYC).", "Our DFT code, r²SCAN single point with band energies (12 atoms, 3×3×3 k-mesh, bands at 73 k-points): 13 s on 16 vCPUs (AMD EPYC).", "Our DFT code, r²SCAN single point with band energies, 2 runs (12 atoms, 3×3×3 k-mesh): 17 s (bands at 23 k-points) and 18 s (bands at 32 k-points) on 4 vCPUs (AMD EPYC).", "Our DFT code, HSE06 single point with band energies, 2 runs (12 atoms, 3×3×3 k-mesh): 82 s (bands at 1 k-point) and 2.7 min (bands at 3 k-points) on 16 vCPUs (AMD EPYC).", "Our DFT code, r²SCAN single point with band energies (12 atoms, 4×4×4 k-mesh, bands at 4 k-points): 11 s on 4 vCPUs (AMD EPYC).", "Our DFT code, r²SCAN DFPT Γ-point phonons, permittivity and Born charges with their ground state (12 atoms, 36 k-points, further k-points of its own for the field's response): 73 s on 16 vCPUs (AMD EPYC).", "pydefect, finite-size charge corrections, 29 runs: 2 to 3 s each on 4 vCPUs, summing to 64 s.", "Its runs, timed or not, include those on the perfect crystal, and any on an element, but not those behind its hull of competing phases."]}}